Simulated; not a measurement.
{"formula": "Bi2MoO6", "space_group": "P2_1/c", "property": "the electronic and static permittivities, Born charges and optical vibrations at Γ", "method": {"name": "the dielectric response, starting from the crystal as relaxed in B3LYP", "program": "our DFT code", "in_general": "Perturbation theory gives the electronic permittivity and, except in most magnets, the Born charges. Where it can't take the ground state's functional, another stands in. Harmonic vibrations give the ions' part. Against measurements, r²SCAN's electronic permittivity was typically 5% off (HSE06's 2%), at worst 31% high or 66% low, and the top frequency 3%. Across 120 crystals, r²SCAN's static permittivity was typically 4% off below 20, and 21% above. Our DFT code gives the electrons' response and force constants. A repeat uses VASP. Our own scripts take slopes where runs give only forces or Berry phases, impose symmetry and sum rules, find the modes, and apply Gonze and Lee's formulas."}, "values": {"electronic_permittivity": null, "static_permittivity": null, "refractive_index": null, "birefringence": null, "lowest_optical_vibration_at_Γ_in_cm⁻¹": null, "highest_vibration_at_Γ_without_the_longitudinal_shift_in_cm⁻¹": null, "highest_vibration_at_Γ_with_the_longitudinal_shift_in_cm⁻¹": null}, "structure": {"cell": {"a": 17.598, "b": 23.065, "c": 5.795, "beta": 89.78}, "sites": [["Bi", "4e", 0.0663, 0.194, 0.0064], ["Bi", "4e", 0.095, 0.6925, 0.104], ["Bi", "4e", 0.0912, 0.5718, 0.5047], ["Bi", "4e", 0.2368, 0.569, 0.9987], ["Bi", "4e", 0.2371, 0.1978, 0.4659], ["Bi", "4e", 0.2461, 0.6887, 0.5999], ["Bi", "4e", 0.404, 0.6951, 0.9958], ["Bi", "4e", 0.4068, 0.0687, 0.4121], ["Mo", "4e", 0.0834, 0.0712, 0.4923], ["Mo", "4e", 0.26, 0.0604, -0.0407], ["Mo", "4e", 0.4132, 0.186, -0.0427], ["Mo", "4e", 0.4205, 0.5631, 0.5178], ["O", "4e", 0.0221, 0.094, 0.7171], ["O", "4e", 0.0127, 0.2464, 0.2742], ["O", "4e", 0.0261, 0.0484, 0.2656], ["O", "4e", 0.0481, 0.6578, 0.4307], ["O", "4e", 0.1392, 0.0112, 0.5734], ["O", "4e", 0.1339, 0.135, 0.3905], ["O", "4e", 0.1672, 0.6137, 0.7491], ["O", "4e", 0.1709, 0.7501, 0.2809], ["O", "4e", 0.1684, 0.6121, 0.2451], ["O", "4e", 0.1792, 0.2479, 0.7198], ["O", "4e", 0.202, 0.0055, 0.0699], ["O", "4e", 0.2029, 0.1138, 0.8405], ["O", "4e", 0.2974, 0.6513, 0.9212], ["O", "4e", 0.3082, 0.0961, 0.2052], ["O", "4e", 0.3161, 0.0303, 0.7333], ["O", "4e", 0.3374, 0.23, 0.0567], ["O", "4e", 0.3491, 0.7515, 0.2402], ["O", "4e", 0.3545, 0.6102, 0.3906], ["O", "4e", 0.3693, 0.5102, 0.6885], ["O", "4e", 0.3753, 0.1444, 0.7299], ["O", "4e", 0.4486, 0.1449, 0.2006], ["O", "4e", 0.479, 0.5341, 0.2926], ["O", "4e", 0.4723, 0.6033, 0.718], ["O", "4e", 0.4877, 0.2286, 0.8502]], "relaxed_in": "B3LYP", "starting_structure": "a measured one from the Crystallography Open Database"}, "notes_on_the_results": {"notes": ["Permittivity: no result. This cell's response would need more memory than we allow."]}, "run_times": {"this_calculation": ["Our DFT code, B3LYP DFPT Γ-point phonons with their ground state, out of memory (144 atoms, 3 k-points): 37 min on 32 vCPUs (Intel Xeon)."]}}